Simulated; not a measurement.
{"formula": "SeO2", "space_group": "P4_12_12", "property": "electronic permittivity and Born charges", "method": {"name": "HSE06 perturbation theory, with the ions held, on the structure from r²SCAN", "program": "our DFT code", "known_error": "In our tests of HSE06 on 19 crystals without moments, the electronic permittivity was typically 2% from the measured one, and at worst 35% too low."}, "notes": ["The indices and the reflectance, at normal incidence, hold well below the gap and above the vibrations, and the polarisability is by Clausius and Mossotti's relation. A single permittivity is a mean over directions, and the single index and the reflectance follow from the mean electronic permittivity. The principal indices are listed lowest first, and the birefringence is their spread.", "Tensors have x along a and y in the plane of a and b, and a Born tensor is that of the atom at its site's listed position, with a row for each direction of the field.", "The remaining notes are on the crystal's structure and ground state.", "The gap in r²SCAN is typically 20 to 30% too narrow, by our tests."], "caution": "Some of these results are doubtful; see the notes after them.", "structure": {"cell": {"a": 4.967, "c": 7.152}, "sites": [["Se", "4a", 0.0624, 0.0624, 0], ["O", "8b", 0.1452, 0.253, 0.183]], "relaxed_in": "r²SCAN", "starting_structure": "a calculated one from the Alexandria database"}, "values": {"electronic_permittivity": 4.25, "refractive_index": 2.06, "principal_refractive_indices": [2.026, 2.026, 2.128], "birefringence": 0.102, "reflectance_below_the_gap": 0.12, "electronic_polarisability_Å3_per_formula_unit": 5.47, "electronic_permittivity_tensor": [[4.1, 0, 0], [0, 4.1, 0], [0, 0, 4.53]], "born_charges_e": [{"site": "Se", "mean": 4.14, "tensor": [[3.85, -1.48, -0.03], [-1.48, 3.85, 0.03], [1.1, -1.1, 4.71]]}, {"site": "O", "mean": -2.07, "tensor": [[-1.33, -0.59, -0.28], [-1.28, -2.52, -1.13], [-1.15, -1.32, -2.35]]}]}, "measured": ["Measured on SeO2 (P42/mbc): refractive index 1.76 (at 589 nm).", "Measured on SeO2 (P42/mbc): size of the birefringence 0.03 (at 589 nm)."], "ground_state": {"method": "r²SCAN", "program": "our DFT code", "energy_above_hull_meV_per_atom": 57, "magnetic_order": "none"}, "repeats": [{"of": "the electrons' response", "report": ["VASP calculated the response to a field from finite fields in HSE06, on the structure from r²SCAN.", "Electronic permittivity ε∞, with the ions held: 4.10 in the plane of a and b and 4.51 along c, with a mean of 4.23. Well below the gap and above the vibrations, the mean gives a refractive index of 2.058, and the birefringence is 0.099, with the higher index for a field along c.", "Born charges in e, as means over directions: Se +4.13 (principal values +2.37, +4.19 and +5.83), O −2.07 (principal values −4.14, −1.24 and −0.82).", "VASP's response to a field is on a fixed k-mesh, and unlike our DFT code's has no test of its own error. We set its finite fields up to 2.5 times as strong as those from which VASP warns of tunnelling."]}], "notes_on_the_results": {"notes": ["The structure's stability wasn't tested in HSE06. In r²SCAN a vibration at Γ is imaginary, at 87i cm⁻¹.", "The remaining notes are on the crystal's structure and ground state.", "The crystal lies 57 meV per atom above another structure of this formula, a measured one (COD 9008418) in space group P4_2/mbc, whose strongest bonds, judged by their lengths, form chains."]}, "run_times": {"this_property": ["Our DFT code, HSE06 single point (12 atoms, 36 k-points): 17 s on 16 vCPUs (Intel Xeon).", "Our DFT code, HSE06 DFPT permittivity and Born charges with their ground state (12 atoms, 36 k-points, further k-points of its own for the field's response): 1.7 min on 16 vCPUs (Intel Xeon).", "Together these used 32 vCPU-minutes."]}}